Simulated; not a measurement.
{"formula": "CuO", "space_group": "P4_2/mmc", "property": "shifts of the vibrations at Γ with pressure", "method": {"name": "harmonic modes at Γ, from force constants by displacements in r²SCAN, in cells with 1% less and more volume, with the shape and atoms relaxed, in the same magnetic order", "program": "The DFT code, with our own scripts for the modes and their slopes", "known_error": "We haven't tested a magnet's slopes against measurement, but in 14 insulators without moments, half of 62 measured slopes, all under 10 cm⁻¹ per GPa, were met within 0.4."}, "notes": ["A Grüneisen parameter is −d ln ν/d ln V, and a slope is that times the frequency over the bulk modulus, both at zero pressure and 0 K.", "Polar modes are taken at their transverse frequencies.", "The magnetic order lowers the symmetry, and so splits some lines. Their means are given.", "In our tests, two codes' Grüneisen parameters differed by up to 0.15 for lines above 170 cm⁻¹, and mostly by up to 0.4 for those from 90 to 150, and none under 90 was compared.", "The remaining notes are on the crystal's structure and ground state.", "A real form can lie above another if it is made at high pressure or temperature. DFT can also misrank two forms, as r²SCAN puts rutile above anatase, and hcp Co above bcc.", "r²SCAN binds monovalent Cu in oxides too weakly against divalent Cu and the metal, by about 0.1 eV for each Cu atom in our test against measurement. So it makes Cu₂O unstable against CuO and Cu, though the real one is stable.", "r²SCAN can choose the wrong magnetic order, or give one to a crystal that really has none."], "caution": "The crystal's structure or ground state is in some doubt; see the notes after the results.", "structure": {"cell": {"a": 2.894, "c": 5.141}, "sites": [["Cu", "2c", 0, 0.5, 0], ["O", "2e", 0, 0, 0.25]], "relaxed_in": "r²SCAN", "starting_structure": "a measured one from the Crystallography Open Database"}, "values": {"highest_mode_slope_cm-1_per_GPa": 4.2, "highest_mode_gruneisen_parameter": 1.07, "least_gruneisen_parameter_of_modes_from_50_cm-1": -0.07, "modes": [{"frequency_cm-1": 177, "symmetry": "Eu", "allowed_in": "infrared", "gruneisen_parameter": -0.07, "slope_cm-1_per_GPa": -0.1, "kinetic_energy_and_motion": "Cu 95%"}, {"frequency_cm-1": 314, "symmetry": "B2u", "allowed_in": "neither Raman nor infrared", "gruneisen_parameter": 1.4, "slope_cm-1_per_GPa": 2.8, "kinetic_energy_and_motion": "Cu 100%"}, {"frequency_cm-1": 317, "symmetry": "Eg", "allowed_in": "Raman", "gruneisen_parameter": 1.85, "slope_cm-1_per_GPa": 3.7, "kinetic_energy_and_motion": "O 100%"}, {"frequency_cm-1": 503, "symmetry": "Eu", "allowed_in": "infrared", "gruneisen_parameter": 1.41, "slope_cm-1_per_GPa": 4.4, "kinetic_energy_and_motion": "O 75%, Cu 25%; stretches Cu–O"}, {"frequency_cm-1": 533, "symmetry": "A2u", "allowed_in": "infrared", "gruneisen_parameter": 1.76, "slope_cm-1_per_GPa": 5.9, "kinetic_energy_and_motion": "O 80%, Cu 20%; stretches Cu–O"}, {"frequency_cm-1": 616, "symmetry": "B1g", "allowed_in": "Raman", "gruneisen_parameter": 1.07, "slope_cm-1_per_GPa": 4.2, "kinetic_energy_and_motion": "O 100%; stretches Cu–O"}], "bulk_modulus_GPa": 159, "percent_change_of_axes_for_1_percent_of_volume": {"a": 0.44, "c": 0.11}}, "ground_state": {"method": "r²SCAN", "program": "dft", "energy_above_hull_meV_per_atom": 9, "magnetic_order": "antiferromagnetic"}, "notes_on_the_results": {"notes": ["A separate calculation of its harmonic spectrum, by frozen waves, found no imaginary mode at its own wavevectors.", "The remaining notes are on the crystal's structure and ground state.", "Its volume ends 6% larger than in the measured structure from which it began, which is beyond the usual error.", "The crystal's relaxation began in space group C2/c with 4 atoms in the primitive cell, and ended within 0.03 Å of the higher symmetry of space group P4_2/mmc.", "The crystal lies 9 meV per atom above another structure of this formula, one from the Materials Project in space group C2/c. That structure was calculated in its measured magnetic order, which our search of orders doesn't reach.", "Without a U, the gap in r²SCAN of a compound with moments on an open d shell can be several times too narrow."]}, "run_times": {"this_property": ["r²SCAN relaxation in a fixed cell, 7 runs (8 atoms, 480 k-points, spin-polarised): from 15 s (1 step) to 63 s (5 steps) on 16 vCPUs, summing to 4.0 min.", "r²SCAN finite-difference Γ-point phonons with their ground state, 3 runs (8 atoms, 243 k-points, spin-polarised): 7.0 to 10 min each on 16 vCPUs, summing to 26 min.", "Together these used 8.0 vCPU-hours."]}}